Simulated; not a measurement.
{"formula": "BaSr2Pd", "space_group": "Pnna", "property": "orbital make-up of the electronic states", "method": {"name": "r²SCAN, with Löwdin's projections of the states", "program": "our DFT code", "known_error": "In our tests on 61 crystals, our DFT code and VASP agreed within 0.05 eV on a centre and 1 point on a share nine times in ten, but another choice of orbitals often changes a share by 10 to 60% of itself, and typically moves a centre by 0.1 eV, or by 0.3 for an early metal's d and 0.7 for a metal's p."}, "notes": ["Our DFT code projects the states on free atoms' orbitals, made orthogonal by Löwdin's method, and our own script averages over energy, so counts and shares are approximate.", "A shell's centre is the mean energy of the middle 80% of its filled states, over all its element's atoms, and its marks are the means around their 10% and 90% points. Its count includes its share of the bonds, so a formally empty shell has one too.", "Energies are from the Fermi level, and states are counted down to −12 eV, or −17 for Ba 5p. A shell may have gaps between its marks, so its centre is a mean and needn't be a level. Weight in a distant band can pull a mark far out, and the centre too.", "Densities of states are of both spins, and are converged to about 5%, except beside narrow peaks and in dips. Those at the Fermi level are averaged over about 0.1 eV, so beside a steep edge they take in its tail.", "The rest of the states lies in shells that aren't named, such as most elements' outer s, or in no orbital, as between the atoms. Most metals' empty p shells aren't projected on, so their neighbours' counts and shares take in part of that weight.", "The empty d shells of Ba and Sr are projected on for the shares, and not for the counts.", "The d shells of Ba and Sr are wide enough to take in part of the neighbours' states, so their weight at the Fermi level can be too high.", "These states are calculated without spin–orbit coupling, which would split Ba 5p."], "values": {"filled_shells": {"Ba 5p": {"electrons_per_atom": 6.0, "centre_eV": -14.46, "lower_mark_eV": -14.5, "upper_mark_eV": -14.4}, "Pd 4d": {"electrons_per_atom": 9.7, "centre_eV": -3.05, "lower_mark_eV": -3.2, "upper_mark_eV": -2.9}}, "states_at_the_fermi_level_per_eV_per_atom": 0.44, "mean_states_per_eV_per_atom_in_ranges_from_the_fermi_level": {"−1.5 to 0 eV": 0.58, "−0.3 to 0 eV": 0.46, "0 to 0.3 eV": 0.95, "0 to 1.5 eV": 1.29}, "shares_at_the_fermi_level_percent": {"Sr 4d": 43, "Ba 5d": 30, "Pd 4d": 1, "the rest": 25}, "states_at_the_fermi_level_per_eV_per_atom_of_its_element": {"Ba 5d": 0.53, "Sr 4d": 0.38, "Pd 4d": 0.026}}, "structure": {"cell": {"a": 7.67, "b": 7.306, "c": 13.289}, "sites": [["Ba", "4d", 0.0823, 0.25, 0.25], ["Sr", "8e", 0.0774, 0.2352, 0.5757], ["Pd", "4c", 0.25, 0, 0.4141]], "relaxed_in": "r²SCAN", "starting_structure": "a calculated one from the Alexandria database"}, "ground_state": {"method": "r²SCAN", "program": "our DFT code", "energy_above_hull_meV_per_atom": 15, "magnetic_order": "none"}, "notes_on_the_results": {"notes": ["Within 1.5 eV of the Fermi level the density of states, per eV and atom and averaged over about 0.1 eV, is highest (1.81) at +1.30 eV. Within 1.5 eV of the Fermi level it is lowest (0.39) at −0.05 eV."]}, "run_times": {"this_property": ["Our DFT code, r²SCAN single point with density of states, 2 runs (16 atoms, 75 k-points, 405-point k-mesh for the density of states): 80 to 87 s each on 16 vCPUs (Intel Xeon).", "Of these, the runs added for the analysis of the shells (methods run: r²SCAN) used 23 vCPU-minutes.", "Of these, the runs added for the analysis of the Fermi level (methods run: r²SCAN) used 21 vCPU-minutes.", "A calculation may also rest on runs that weren't added for it."]}}